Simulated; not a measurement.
{"formula": "Fe3PdPt6", "space_group": "P2_1/m", "property": "relaxed structure and formation energy", "method": {"name": "r²SCAN", "program": "our DFT code", "known_error": "On magnetic metals in our tests, it missed measured formation enthalpies by 0.08 eV per atom and volumes by 2% on average. Its competing phases and elements may have used any of our builds. Put on one zero, their energies agreed within 0.13 meV per atom in nine of ten, but about one magnetic run in fifty ended in another state."}, "notes": ["A learned potential took the relaxation's first steps, and DFT finished it. No distortion of lower symmetry was looked for, except any that an order of spins or orbitals brings, so the crystal may be unstable against one.", "The values with spin–orbit coupling rest on a further run, with no atom moved and the spins started along c. All the others leave it out. In our tests on six compounds, our DFT code and VASP differed by 0.01 eV per atom on average in the coupling's effect on the formation energy.", "The hull is built from a list of measured and predicted phases of these elements, in the same method. Most of those were relaxed by a learned potential and then loosely by DFT, which in a few left the potential's cell as it was.", "In our tests the cohesive energies of 22 transition metals missed by 0.4 eV per atom on average, and a compound carries its elements' errors in proportion.", "The states at the Fermi level are averaged over about 0.1 eV.", "A label such as Fe1 counts that element's sites, in the structure's order.", "The formation energy is relative to ferromagnetic bcc Fe, fcc Pd (ferromagnetic in r²SCAN, unlike the real metal; the moments lower that metal by about 10 meV per Pd atom) and fcc Pt.", "Our list of phases has no other structure of this formula, so none was compared.", "r²SCAN puts the magnetic metals Cr, Fe and Co too low in energy beside many of their compounds, so one that has been made can seem unstable, most of all where that element is among its competing phases. In our tests, the formation energies of CoSb, Co₂P, Zr₂Co, HfCo₂, FeGe, FeSi and Cr₃Si lay about 0.1 to 0.2 eV per atom above measured ones, but those of Pt's alloys with Cr or Fe (CrPt₃, FePt, FePt₃ and Fe₃Pt) lay about as far below.", "r²SCAN can give a metal moments that are too large, or that the real one lacks, and can choose the wrong order."], "structure": {"cell": {"a": 8.625, "b": 3.86, "c": 8.696, "beta": 90.41}, "sites": [["Fe", "2e", 0.0509, 0.25, 0.3998], ["Fe", "2e", 0.2488, 0.25, 0.9944], ["Fe", "2e", 0.8523, 0.25, 0.7986], ["Pd", "2e", 0.4509, 0.25, 0.6001], ["Pt", "2e", 0.1368, 0.25, 0.6967], ["Pt", "2e", 0.3345, 0.25, 0.2919], ["Pt", "2e", 0.5609, 0.25, 0.9026], ["Pt", "2e", 0.6545, 0.25, 0.1969], ["Pt", "2e", 0.7637, 0.25, 0.5044], ["Pt", "2e", 0.9567, 0.25, 0.1004]], "relaxed_in": "r²SCAN", "before_relaxation": {"source": "a calculated one from the Alexandria database", "space_group": "P2_1/m", "cell": {"a": 8.671, "b": 3.89, "c": 8.734, "beta": 90.51}, "sites": [["Fe", "2e", 0.0509, 0.25, 0.3989], ["Fe", "2e", 0.2482, 0.25, 0.9958], ["Fe", "2e", 0.8521, 0.25, 0.7996], ["Pd", "2e", 0.4505, 0.25, 0.5999], ["Pt", "2e", 0.1361, 0.25, 0.6968], ["Pt", "2e", 0.3342, 0.25, 0.2918], ["Pt", "2e", 0.5602, 0.25, 0.9027], ["Pt", "2e", 0.6546, 0.25, 0.1974], ["Pt", "2e", 0.7649, 0.25, 0.5052], ["Pt", "2e", 0.9569, 0.25, 0.1]]}}, "values": {"formation_energy_eV_per_atom": -0.271, "energy_above_hull_meV_per_atom": 20, "cohesive_energy_eV_per_atom": 5.49, "band_gap_eV": 0.0, "states_at_fermi_level_per_eV_per_atom": 0.64, "unenhanced_sommerfeld_coefficient_mJ_per_K2_per_mol_of_atoms": 1.51, "density_g_per_cm3": 16.57, "volume_Å3_per_atom": 14.48, "magnetic_order": "ferromagnetic", "kind_of_order_is_decided_in_this_method": true, "net_moment_μB_per_formula_unit": 12.08, "formation_energy_with_spin_orbit_eV_per_atom": -0.255, "band_gap_with_spin_orbit_eV": 0.0, "states_at_fermi_level_with_spin_orbit_per_eV_per_atom": 0.67, "dimensions_of_bonding": 3, "is_polar": false, "nearest_neighbours_Å": {"Fe–Pt": 2.61, "Pt–Pt": 2.68, "Pd–Pd": 2.74}, "neighbours": {"Fe1 and Fe3": "8 Pt at 2.61 to 2.77 Å and 4 Fe at 2.72 to 2.78 Å [cuboctahedron]", "Fe2": "10 Pt at 2.68 to 2.81 Å and 2 Fe at 2.78 Å [cuboctahedron]", "Pd": "2 Pd at 2.74 Å and 10 Pt at 2.77 to 2.86 Å [cuboctahedron]", "Pt1": "5 Fe at 2.61 to 2.76 Å, 6 Pt (2 at 2.74, 2 at 2.75 and 2 at 2.79 Å) and 1 Pd at 2.84 Å [cuboctahedron]", "Pt2 and Pt5": "4 Fe at 2.63 to 2.69 Å, 5 Pt at 2.72 to 2.89 Å and 3 Pd at 2.82 to 2.86 Å [cuboctahedron]", "Pt3": "4 Fe (3 at 2.68 and 1 at 2.81 Å), 7 Pt at 2.68 to 2.81 Å and 1 Pd at 2.79 Å [cuboctahedron]", "Pt4": "8 Pt at 2.68 to 2.89 Å, 2 Fe at 2.69 Å and 2 Pd at 2.77 Å [cuboctahedron]", "Pt6": "7 Fe at 2.68 to 2.77 Å and 5 Pt (2 at 2.71 and 3 at 2.74 Å) [cuboctahedron]"}, "shortest_distances_of_other_pairs_Å": {"Fe–Pd": 3.85}, "lowest_mixture_of_other_formulas": [{"formula": "FePt3", "space_group": "Pm-3m", "share_of_atoms": 0.4, "formation_energy_eV_per_atom": -0.297, "structure_is_from": "the Materials Project"}, {"formula": "FePdPt2", "space_group": "P4/mmm", "share_of_atoms": 0.4, "formation_energy_eV_per_atom": -0.261, "structure_is_by_analogy": true}, {"formula": "FePt", "space_group": "P4/mmm", "share_of_atoms": 0.2, "formation_energy_eV_per_atom": -0.341, "structure_is_from": "the Materials Project"}], "energy_above_that_mixture_meV_per_atom": 20}, "run_times": {"relaxation_and_ground_state": ["The learned potential PET-OMat, first guess at the structure, which DFT may not use (20 atoms): 7 s on 4 vCPUs (AMD EPYC).", "Our DFT code, r²SCAN single point (20 atoms, 36 k-points, spin-polarised): 64 s on 4 vCPUs (Intel Xeon).", "Our DFT code, r²SCAN single point, 44 runs: from 18 s (20 atoms, 160 k-points, light settings) to 4.9 min (40 atoms, 96 k-points, spin-polarised, light settings) on 16 vCPUs (Intel Xeon), summing to 76 min.", "Our DFT code, r²SCAN relaxation, 4 runs (spin-polarised): from 64 s (20 atoms, 126 k-points, 5 steps) to 6.8 min (80 atoms, 72 k-points, 4 steps) on 16 vCPUs (Intel Xeon), summing to 15 min.", "Our DFT code, r²SCAN single point with band energies (20 atoms, 288 k-points, bands at 228 k-points, spin-polarised): 2.9 min on 16 vCPUs (Intel Xeon).", "Our DFT code, r²SCAN single point with density of states (20 atoms, 72 k-points, 576-point k-mesh for the density of states, spin-polarised): 77 s on 16 vCPUs (Intel Xeon).", "Our DFT code, r²SCAN+SOC single point with density of states (20 atoms, 72 k-points, 576-point k-mesh for the density of states): 5.6 min on 16 vCPUs (Intel Xeon).", "Together these used 27 vCPU-hours."]}}